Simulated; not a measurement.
{"material": "amorphous Nb₀.₇Ga₀.₃O₂.₂ on Si", "family": "amorphous insulators on silicon, germanium and other cubic channels", "design": {"channel": "Si", "host": "Nb", "guest": "Ga", "share": 0.3, "nitrogen": 0}, "what": "one cell of amorphous Nb₀.₇Ga₀.₃O₂.₂", "formula": "Ga9Nb21O66", "method": "Quenched from the melt with the learned potential PET-MAD, which also gave the vibrations, and relaxed with its cell in r²SCAN (our DFT code). The gap with vibrations is from one snapshot, so its difference from the gap at rest is noisy. A gap is at Γ. It passes over one filled level for every 20 anions, and up to as many empty ones that are spread over fewer than ten atoms. Our DFT code is version 0.2.0, and VASP is version 6.6.1, in our patched build r10. PET-MAD gives forces in two ways, as the gradient of its energy and by a quicker direct prediction, which needn't agree with it. This cell was quenched with the gradient, and the glasses in the method's own check against measurements with the direct forces. The optical permittivity is from r²SCAN in VASP.", "check_against_measurements": {"summary": "This method failed its check, against internal photoemission from one group on 12 channels and photoemission from seven groups on silicon. Between channels, a change in the insulator's conduction edge over the channel's valence edge was 0.68 eV off (root mean square), where 0.5 was allowed and predicting no change gives 0.70. A change of insulator was 0.69 eV off for electrons, against 0.64, and 0.87 for holes, against 0.92. Without silica, both were about twice as far off as predicting no change. Against internal photoemission, the conduction edges of insulators other than silica lay 0.5 eV too low on silicon, on average, and 0.5 eV too high on germanium. Barriers for holes were 0.7 eV too high on average, and Al₂O₃'s and HfO₂'s on silicon 0.9 to 2.3 eV too high. Nine of the alloy channels weren't compared, SiGe among them. The channel's gap, which the barrier for electrons subtracts, is unchecked, as are the density, the permittivity and the bonds.", "properties": {}}, "caveats": ["By our own rule, a cell is partly crystallised if its cations' strongest Bragg peak is over half a perfect crystal's. Glassy ones have 0.15 to 0.4 of it, and some lie between.", "The hybrid's gaps of these glasses can miss those of real films by about 2 eV either way. Silica's is 9.9 eV against a measured 8.9 (Afanas'ev and Stesmans, 2000)."], "quench_ps": 13.8, "partly_crystallised": false, "density_g_cm3": 4.167, "optical_permittivity_zz": 3.823, "gap_ev": {"r2scan": 3.288, "hse06": 4.333, "dielectric_dependent_pbe0": 5.206, "dielectric_dependent_pbe0_with_vibrations": 5.111}, "cations": {"Ga": {"anions_around": 4.111, "median_bond_angstrom": 1.845}, "Nb": {"anions_around": 5.286, "median_bond_angstrom": 1.94}}, "largest_force_left_ev_angstrom": 0.033, "structure_from_learned_potential": {"lattice_angstrom": [[11.448, 0.0, 0.0], [0.0, 11.448, 0.0], [0.0, 0.0, 11.448]], "sites_fractional": [["Nb", 0.3578, 0.5448, 0.0251], ["Ga", 0.9081, 0.0134, 0.2635], ["O", 0.4505, 0.4465, 0.1113], ["Ga", 0.6718, 0.2543, 0.5122], ["O", 0.0309, 0.3027, 0.5493], ["O", 0.5355, 0.0891, 0.8205], ["O", 0.3244, 0.6388, 0.1744], ["Nb", 0.4384, 0.0104, 0.9549], ["O", 0.1288, 0.5733, 0.6069], ["O", 0.9899, 0.1638, 0.7567], ["O", 0.9216, 0.5358, 0.465], ["O", 0.2335, 0.6447, 0.8197], ["Nb", 0.1011, 0.8133, 0.1386], ["O", 0.7707, 0.0532, 0.8795], ["O", 0.4946, 0.7304, 0.3425], ["O", 0.8675, 0.4736, 0.6915], ["O", 0.6491, 0.5165, 0.302], ["O", 0.9355, 0.4429, 0.1263], ["O", 0.1023, 0.8665, 0.7313], ["O", 0.6771, 0.4803, 0.0582], ["Ga", 0.7505, 0.538, 0.4496], ["O", 0.1466, 0.803, 0.9881], ["Nb", 0.0031, 0.9897, 0.7097], ["O", 0.5612, 0.8778, 0.9398], ["Nb", 0.0806, 0.4947, 0.1682], ["O", 0.8752, 0.9338, 0.6318], ["Nb", 0.6194, 0.7368, 0.9762], ["O", 0.6472, 0.7231, 0.1357], ["O", 0.734, 0.2977, 0.1624], ["O", 0.6715, 0.1404, 0.4005], ["Ga", 0.6375, 0.6878, 0.2876], ["Nb", 0.6713, 0.1678, 0.8154], ["Nb", 0.8105, 0.3858, 0.0076], ["Nb", 0.0734, 0.6261, 0.4592], ["O", 0.3312, 0.9466, 0.8719], ["O", 0.1151, 0.1086, 0.0606], ["O", 0.9891, 0.9934, 0.899], ["Nb", 0.8412, 0.615, 0.7669], ["O", 0.404, 0.5087, 0.3895], ["O", 0.5936, 0.1124, 0.0471], ["O", 0.523, 0.3239, 0.5189], ["Nb", 0.1388, 0.1777, 0.2068], ["Nb", 0.6036, 0.4051, 0.187], ["Nb", 0.8185, 0.8249, 0.5018], ["O", 0.3996, 0.9693, 0.1082], ["O", 0.7601, 0.6989, 0.3894], ["O", 0.2714, 0.2166, 0.544], ["Nb", 0.567, 0.0016, 0.4339], ["O", 0.4689, 0.6528, 0.9716], ["O", 0.1471, 0.3388, 0.2], ["O", 0.4169, 0.2707, 0.7401], ["O", 0.0899, 0.0575, 0.5878], ["O", 0.4182, 0.9539, 0.3872], ["Nb", 0.0526, 0.1842, 0.9175], ["Nb", 0.6436, 0.1365, 0.1906], ["O", 0.0434, 0.6693, 0.1784], ["O", 0.3704, 0.1803, 0.9686], ["O", 0.5086, 0.0875, 0.559], ["O", 0.3835, 0.5247, 0.6331], ["O", 0.2024, 0.1569, 0.7903], ["O", 0.7081, 0.2055, 0.6627], ["Ga", 0.119, 0.7524, 0.8395], ["O", 0.5356, 0.2619, 0.2375], ["Nb", 0.3079, 0.2758, 0.8593], ["Nb", 0.2482, 0.5212, 0.7142], ["O", 0.792, 0.8347, 0.9854], ["O", 0.9167, 0.2425, 0.9815], ["O", 0.6018, 0.995, 0.2623], ["O", 0.6982, 0.3017, 0.9055], ["O", 0.2281, 0.6993, 0.4259], ["O", 0.2126, 0.8699, 0.2396], ["O", 0.0124, 0.1278, 0.2944], ["O", 0.8585, 0.4947, 0.9098], ["O", 0.1908, 0.368, 0.7208], ["O", 0.8175, 0.7073, 0.6293], ["Nb", 0.3546, 0.6492, 0.3333], ["Ga", 0.3394, 0.9725, 0.252], ["Ga", 0.4968, 0.4833, 0.5236], ["O", 0.1855, 0.5247, 0.0472], ["O", 0.7015, 0.6624, 0.8522], ["O", 0.9737, 0.6832, 0.8238], ["O", 0.7761, 0.3693, 0.4734], ["O", 0.3381, 0.4487, 0.8851], ["O", 0.6281, 0.5615, 0.5462], ["O", 0.9877, 0.7597, 0.4645], ["Nb", 0.8542, 0.9747, 0.9978], ["Ga", 0.4238, 0.217, 0.5898], ["O", 0.1135, 0.5236, 0.3308], ["Ga", 0.9104, 0.4002, 0.5577], ["O", 0.8059, 0.0614, 0.1449], ["Nb", 0.1374, 0.2131, 0.6316], ["O", 0.8553, 0.9316, 0.3834], ["O", 0.2711, 0.1181, 0.2689], ["O", 0.6602, 0.8841, 0.5059], ["O", 0.9709, 0.917, 0.1418], ["O", 0.147, 0.3093, 0.9409]]}, "structure_after_r2scan": {"lattice_angstrom": [[11.059, 0.015, -0.301], [0.015, 11.714, -0.153], [-0.301, -0.153, 11.189]], "sites_fractional": [["Nb", 0.3383, 0.5561, 0.0208], ["Ga", 0.9086, 0.0086, 0.2674], ["O", 0.429, 0.4517, 0.1148], ["Ga", 0.6836, 0.2629, 0.5083], ["O", 0.0309, 0.2869, 0.5384], ["O", 0.5228, 0.0642, 0.8151], ["O", 0.2947, 0.6429, 0.1614], ["Nb", 0.4223, 0.0033, 0.9518], ["O", 0.135, 0.5848, 0.6301], ["O", 0.0318, 0.1525, 0.7513], ["O", 0.9409, 0.5363, 0.453], ["O", 0.2393, 0.6249, 0.8586], ["Nb", 0.0943, 0.803, 0.1444], ["O", 0.76, 0.0768, 0.8817], ["O", 0.481, 0.7269, 0.3202], ["O", 0.8924, 0.4812, 0.6828], ["O", 0.6419, 0.519, 0.3038], ["O", 0.9189, 0.4467, 0.1307], ["O", 0.1087, 0.8412, 0.7338], ["O", 0.6552, 0.48, 0.0598], ["Ga", 0.7584, 0.5406, 0.4469], ["O", 0.1465, 0.8038, 0.9951], ["Nb", 0.0308, 0.9779, 0.7108], ["O", 0.5239, 0.8616, 0.9267], ["Nb", 0.0734, 0.4947, 0.1751], ["O", 0.8893, 0.9369, 0.6344], ["Nb", 0.6143, 0.738, 0.9673], ["O", 0.661, 0.724, 0.1289], ["O", 0.7216, 0.2999, 0.1607], ["O", 0.682, 0.1451, 0.398], ["Ga", 0.631, 0.6837, 0.2773], ["Nb", 0.6359, 0.1767, 0.8012], ["Nb", 0.7897, 0.3905, 0.0063], ["Nb", 0.0893, 0.6386, 0.4747], ["O", 0.2847, 0.9776, 0.8747], ["O", 0.093, 0.1237, 0.0809], ["O", 0.9869, 0.0011, 0.8962], ["Nb", 0.8365, 0.6106, 0.7617], ["O", 0.4051, 0.5219, 0.3944], ["O", 0.5814, 0.0978, 0.0516], ["O", 0.5308, 0.3351, 0.5089], ["Nb", 0.1327, 0.1842, 0.233], ["Nb", 0.5851, 0.404, 0.1883], ["Nb", 0.8205, 0.8241, 0.5032], ["O", 0.383, 0.9645, 0.1066], ["O", 0.757, 0.6978, 0.3916], ["O", 0.2813, 0.2255, 0.5135], ["Nb", 0.5752, 0.0059, 0.4369], ["O", 0.4679, 0.6431, 0.9785], ["O", 0.1298, 0.3444, 0.2349], ["O", 0.4719, 0.2737, 0.7431], ["O", 0.1106, 0.0391, 0.5792], ["O", 0.4227, 0.9494, 0.3953], ["Nb", 0.0423, 0.1822, 0.9229], ["Nb", 0.6384, 0.1411, 0.1953], ["O", 0.026, 0.6632, 0.1692], ["O", 0.3848, 0.1837, 0.9709], ["O", 0.518, 0.101, 0.5569], ["O", 0.396, 0.5231, 0.6444], ["O", 0.2661, 0.1596, 0.7405], ["O", 0.7121, 0.2147, 0.6637], ["Ga", 0.1205, 0.7347, 0.848], ["O", 0.5216, 0.2615, 0.2349], ["Nb", 0.3319, 0.2694, 0.8501], ["Nb", 0.2617, 0.5092, 0.7269], ["O", 0.7706, 0.853, 0.97], ["O", 0.9117, 0.2622, 0.9662], ["O", 0.5968, 0.9995, 0.2637], ["O", 0.6711, 0.2939, 0.9134], ["O", 0.2497, 0.7118, 0.4624], ["O", 0.2148, 0.8509, 0.2567], ["O", 0.0132, 0.1209, 0.319], ["O", 0.8264, 0.4894, 0.8969], ["O", 0.2048, 0.3634, 0.7012], ["O", 0.8307, 0.7122, 0.6303], ["Nb", 0.3352, 0.651, 0.3352], ["Ga", 0.3348, 0.9647, 0.2562], ["Ga", 0.5077, 0.4911, 0.5297], ["O", 0.1617, 0.4937, 0.044], ["O", 0.689, 0.6652, 0.8394], ["O", 0.9674, 0.6743, 0.8434], ["O", 0.7849, 0.3757, 0.4636], ["O", 0.3447, 0.4387, 0.8811], ["O", 0.6498, 0.559, 0.5632], ["O", 0.9969, 0.765, 0.4671], ["Nb", 0.8424, 0.9874, 0.9903], ["Ga", 0.4343, 0.2317, 0.5819], ["O", 0.1501, 0.5582, 0.3329], ["Ga", 0.9309, 0.4049, 0.5468], ["O", 0.8074, 0.0694, 0.1458], ["Nb", 0.153, 0.1967, 0.6077], ["O", 0.8497, 0.9257, 0.3808], ["O", 0.2727, 0.1123, 0.2749], ["O", 0.6627, 0.887, 0.5169], ["O", 0.9693, 0.9147, 0.1436], ["O", 0.1655, 0.2824, 0.9208]]}, "run_times": ["r²SCAN and HSE06 on the channel's crystal in our DFT code (8 atoms): 26 s on 16 vCPUs (Intel Xeon).", "melt and quench of the insulator on the channel with PET-MAD, 10 runs (219 atoms): 1,063 to 1,536 s each on 16 vCPUs (AMD EPYC).", "r²SCAN relaxation of the stack in our DFT code, 10 runs (219 atoms): 153 to 436 s each on 16 vCPUs (AMD EPYC, Intel Xeon).", "melt, quench and vibrations of the glass with PET-MAD, on its energy's gradient, 6 runs (96 atoms): 2,752 to 3,851 s each on 4 vCPUs (AMD EPYC).", "r²SCAN relaxation of the glass in our DFT code, 6 runs (96 atoms): 265 to 511 s each on 16 vCPUs (AMD EPYC, Intel Xeon).", "levels of the glass in our DFT code, once with HSE06 and twice with dielectric-dependent PBE0, 6 runs (96 atoms): 219 to 390 s each on 16 vCPUs (AMD EPYC, Intel Xeon)."]}